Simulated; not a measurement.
{"material": "amorphous SiO₂/largely crystalline HfO₂ with an oxide layer of 50% Mo and 50% Pr", "family": "dipole layers between amorphous silica and largely crystalline hafnia", "design": {"dopant": "Pr", "codopant": "Mo", "share": 50}, "added_cations_1e14_per_cm2": {"Mo": 3.63, "Pr": 3.63}, "method": "Learned potentials made this structure. NEP89 quenched the two films, and PET-MAD relaxed them, and then, with every mass set to 25 u, melted the middle of the stack at 5000 K, held it at 3200 K for 4.5 ps, cooled it to 1400 K in 9 ps and then to 100 K, and relaxed it. r²SCAN in our DFT code at 500 eV (PAW, Γ point, dipole correction) then relaxed it for up to 12 steps, towards 0.12 eV/Å. Atoms tagged 0 stayed where the potentials put them, and those tagged 2 moved as one body. The undoped stacks' and crystalline oxides' values were calculated beforehand in our DFT code, with the same PAW files. A threshold shift is the vacuum step of a blank, which is the same stack with a layer of HfO₂, less this stack's. The learned potential is poor for open 4f shells, so it melted La in place of Pr, and only the DFT relaxation tells the two apart. There Pr is trivalent, with its 4f electrons held in the core, so their levels are left out of the gap.", "check_against_measurements": "This method missed its check: for six elements, differences between mean shifts were 0.32 V off, where 0.25 was allowed and predicting no change gives 0.44. That supports a large change's direction, and not its size. The other quantities are unchecked. No measured shift was compared for Mo. No measured shift was compared for Pr.", "limits": "There is no silicon channel, gate metal or fixed charge, and the layer was put at the interface by hand. The potentials have no explicit long-range electrostatics. PET-MAD's energies favour large dipoles more than r²SCAN's do, so it probably exaggerates differences between layers. The slab's free faces can set its gap. The melt's height is fixed by an assumed volume for each oxide, which the added thickness mostly repeats.", "note": "This is one small glass. Its step scatters from glass to glass by 0.6 to 1.2 V, depending on the layer, so only the mean of many is a prediction. A state's shares are as our DFT code divides it among the atoms, and another division would give other shares.", "caution": "Some of these results are doubtful; see the notes after them.", "zero_of_the_shifts": "The blank only adds HfO₂ to HfO₂, which should shift nothing, yet its vacuum step lies 0.26 ± 0.05 V from that of the stack with no layer, for an unknown cause. So the zero of these shifts is unsure by about that much, and those from the blank were mostly more negative than the measured ones.", "threshold_shift_of_all_cells_V": {"mean": -0.447, "standard_error": 0.077, "cells": 127, "mean_from_the_stack_with_no_layer": -0.185}, "r2SCAN": {"vacuum_step_hafnia_less_silica_eV": -0.336, "slab_gap_eV": 2.882, "highest_filled_state_shares": {"O": 0.95, "Si": 0.0, "Hf": 0.04, "Pr": 0.0, "Mo": 0.0}, "lowest_empty_state_shares": {"O": 0.38, "Si": 0.0, "Hf": 0.02, "Pr": 0.05, "Mo": 0.55}, "threshold_shift_V": -0.954, "largest_force_left_eV_per_angstrom": 0.118, "dopants": {"Mo": {"effective_coordination_number": 3.99, "oxygen_bond_angstrom": 1.785, "share_of_its_oxygens_on_Si": 0.0, "share_of_its_oxygens_on_Hf": 0.5}, "Pr": {"effective_coordination_number": 5.6, "oxygen_bond_angstrom": 2.398, "share_of_its_oxygens_on_Si": 0.09, "share_of_its_oxygens_on_Hf": 0.55}}, "Si_O_Si_bridges": 47, "oxygens_on_one_Si": 2, "O_O_bonds": 0}, "structure_from_the_learned_potentials": {"cell_angstrom": [10.5, 10.5, 30.0], "elements": "O O O Si O Si Si Si Si O O O Si O O Si O O Si O Si O O Si O Si O Si O Si O O O O O Si O O Si O Si O O O O O O Si O O O O O O O Si O Si Si Si Si O Si O O O O O Si O O O O Hf O Hf Hf O O O O O O O O O Hf Hf O O O Hf O Hf O O O O Hf O Hf O O O Hf O Hf Hf O O O O Hf Hf Hf O Hf Hf O Hf O O O Hf Hf Hf O O O Hf O Hf O O O O O O O O Hf O O O O O O O O Pr Mo O O O Pr Mo O Pr Mo O O Mo O O O O O O O Pr", "tags": "10100111100101111100001100001000111111010101001000010001111010110101010022122122122221112121112222212211211121221221111211112212122111212111122211111111111111111111111111", "positions_angstrom": [[9.102, 6.353, 11.361], [8.64, 5.703, 7.487], [2.202, 9.75, 9.136], [5.654, 4.928, 6.677], [6.681, 10.021, 8.787], [5.902, 0.906, 9.056], [0.789, 4.002, 12.938], [2.562, 6.145, 11.368], [1.502, 4.751, 9.169], [6.353, 4.644, 8.124], [8.553, 8.902, 7.369], [1.501, 2.723, 12.185], [1.719, 0.686, 8.468], [8.049, 0.973, 11.973], [7.501, 4.618, 17.326], [9.122, 10.407, 11.368], [4.574, 0.451, 9.911], [0.108, 0.421, 11.749], [2.967, 1.622, 5.899], [2.766, 3.223, 5.588], [8.082, 9.222, 8.866], [2.188, 3.916, 7.957], [7.894, 7.836, 9.647], [1.419, 1.318, 11.396], [8.873, 7.211, 5.34], [7.969, 4.474, 8.334], [9.904, 9.843, 5.328], [2.728, 4.519, 6.542], [9.755, 4.112, 12.343], [0.227, 0.651, 5.869], [0.451, 7.987, 6.709], [4.494, 1.259, 5.406], [6.671, 3.35, 12.404], [9.065, 10.2, 9.742], [8.234, 4.414, 9.919], [2.826, 8.272, 9.343], [1.435, 1.6, 9.777], [6.484, 7.358, 11.695], [8.563, 2.838, 5.946], [2.771, 0.506, 11.824], [8.208, 5.837, 5.916], [6.647, 1.939, 10.059], [2.876, 1.287, 7.493], [5.354, 1.206, 12.282], [8.455, 3.114, 7.56], [5.592, 3.574, 5.812], [4.07, 6.536, 11.946], [9.53, 8.482, 6.155], [0.432, 0.506, 7.485], [6.58, 5.996, 5.869], [1.726, 0.815, 5.207], [2.049, 7.526, 10.616], [4.114, 5.325, 6.803], [0.811, 6.047, 8.496], [7.326, 1.817, 5.531], [8.076, 7.589, 11.241], [4.695, 9.2, 12.071], [4.316, 0.218, 11.508], [4.95, 7.774, 11.289], [1.43, 6.865, 7.244], [6.757, 1.927, 11.69], [1.761, 5.754, 6.093], [9.446, 4.816, 10.922], [0.25, 4.289, 10.07], [8.563, 4.352, 5.26], [2.75, 5.073, 10.162], [5.712, 1.647, 7.644], [4.415, 8.073, 9.786], [5.797, 2.002, 6.074], [8.689, 8.929, 11.944], [2.737, 7.598, 7.874], [9.898, 2.016, 5.565], [8.264, 3.071, 22.98], [9.738, 10.07, 24.364], [4.7, 8.616, 20.186], [9.74, 3.07, 24.364], [1.9, 8.32, 23.261], [6.988, 8.301, 21.133], [0.534, 4.818, 24.732], [3.014, 6.57, 22.977], [9.49, 4.743, 21.061], [5.734, 6.572, 22.783], [8.592, 1.322, 24.793], [3.341, 4.82, 24.791], [8.262, 6.574, 22.981], [9.362, 6.258, 19.07], [5.66, 2.842, 20.652], [2.275, 7.109, 16.228], [0.533, 8.321, 24.735], [6.69, 6.315, 19.04], [5.733, 10.071, 22.784], [6.001, 10.116, 20.637], [3.938, 3.396, 19.789], [2.773, 4.954, 18.975], [0.487, 3.07, 22.776], [5.782, 1.32, 24.74], [3.016, 3.071, 22.976], [8.593, 8.323, 24.793], [4.487, 3.069, 24.367], [6.958, 1.324, 21.248], [7.151, 1.322, 23.268], [3.34, 1.321, 24.79], [9.753, 8.389, 20.615], [5.048, 10.233, 15.352], [7.152, 4.822, 23.267], [7.168, 10.36, 19.011], [5.658, 6.752, 20.691], [2.913, 8.163, 19.409], [0.484, 10.069, 22.778], [1.705, 8.278, 21.167], [0.485, 6.571, 22.778], [8.594, 4.823, 24.792], [0.438, 10.031, 20.577], [7.149, 8.322, 23.27], [1.903, 4.819, 23.261], [4.566, 1.022, 20.312], [8.121, 4.726, 19.512], [2.874, 1.553, 19.253], [6.631, 4.788, 21.084], [4.484, 10.07, 24.368], [3.858, 6.257, 20.106], [4.23, 1.487, 17.581], [1.606, 4.812, 21.007], [0.177, 6.546, 20.648], [1.902, 1.321, 23.261], [9.738, 6.571, 24.364], [2.165, 10.082, 19.371], [5.782, 4.82, 24.737], [9.514, 5.777, 16.193], [4.485, 6.569, 24.367], [5.737, 3.07, 22.783], [8.578, 1.388, 18.897], [3.552, 7.73, 17.591], [0.238, 0.17, 15.14], [3.34, 8.32, 24.789], [1.508, 6.652, 19.118], [0.533, 1.322, 24.732], [9.73, 1.305, 20.574], [2.068, 5.225, 16.982], [1.731, 1.502, 21.038], [0.306, 3.161, 20.635], [3.012, 10.071, 22.977], [8.262, 10.072, 22.98], [5.781, 8.32, 24.742], [3.636, 7.191, 14.848], [6.526, 7.422, 16.769], [0.652, 7.38, 14.731], [0.782, 3.85, 14.504], [1.604, 1.214, 17.299], [0.287, 3.531, 16.691], [6.127, 5.648, 17.025], [9.962, 10.12, 18.679], [3.508, 2.179, 14.805], [8.118, 7.25, 14.135], [8.333, 8.27, 18.646], [0.388, 10.478, 16.819], [9.152, 8.649, 16.399], [4.984, 3.849, 13.768], [4.68, 1.39, 15.863], [1.26, 8.877, 16.933], [5.816, 5.444, 15.224], [9.465, 7.266, 15.29], [1.587, 3.211, 18.917], [9.392, 1.403, 17.06], [4.658, 4.992, 17.748], [9.534, 3.326, 18.917], [6.01, 2.477, 15.453], [7.034, 2.876, 19.219], [1.677, 5.38, 12.488], [5.65, 8.006, 14.664]]}, "structure_after_r2SCAN": {"cell_angstrom": [10.5, 10.5, 30.0], "elements": "O O O Si O Si Si Si Si O O O Si O O Si O O Si O Si O O Si O Si O Si O Si O O O O O Si O O Si O Si O O O O O O Si O O O O O O O Si O Si Si Si Si O Si O O O O O Si O O O O Hf O Hf Hf O O O O O O O O O Hf Hf O O O Hf O Hf O O O O Hf O Hf O O O Hf O Hf Hf O O O O Hf Hf Hf O Hf Hf O Hf O O O Hf Hf Hf O O O Hf O Hf O O O O O O O O Hf O O O O O O O O Pr Mo O O O Pr Mo O Pr Mo O O Mo O O O O O O O Pr", "tags": "10100111100101111100001100001000111111010101001000010001111010110101010022122122122221112121112222212211211121221221111211112212122111212111122211111111111111111111111111", "positions_angstrom": [[9.13, 6.351, 11.344], [8.64, 5.703, 7.487], [2.21, 9.758, 9.116], [5.654, 4.928, 6.677], [6.681, 10.021, 8.787], [5.926, 0.919, 9.052], [0.865, 4.037, 12.904], [2.606, 6.188, 11.336], [1.516, 4.759, 9.168], [6.353, 4.644, 8.124], [8.553, 8.902, 7.369], [1.553, 2.771, 12.118], [1.719, 0.686, 8.468], [8.107, 0.966, 11.923], [7.643, 4.906, 17.21], [9.194, 10.424, 11.316], [4.593, 0.5, 9.903], [0.172, 0.438, 11.703], [2.967, 1.622, 5.899], [2.766, 3.223, 5.588], [8.082, 9.222, 8.866], [2.188, 3.916, 7.957], [7.912, 7.842, 9.657], [1.476, 1.35, 11.38], [8.873, 7.211, 5.34], [7.969, 4.474, 8.334], [9.904, 9.843, 5.328], [2.728, 4.519, 6.542], [9.813, 4.128, 12.344], [0.227, 0.651, 5.869], [0.451, 7.987, 6.709], [4.494, 1.259, 5.406], [6.858, 3.389, 12.307], [9.095, 10.212, 9.693], [8.267, 4.417, 9.908], [2.855, 8.295, 9.328], [1.473, 1.62, 9.76], [6.524, 7.434, 11.709], [8.563, 2.838, 5.946], [2.827, 0.548, 11.825], [8.208, 5.837, 5.916], [6.714, 1.951, 10.012], [2.876, 1.287, 7.493], [5.436, 1.272, 12.242], [8.455, 3.114, 7.56], [5.592, 3.574, 5.812], [4.126, 6.568, 11.878], [9.53, 8.482, 6.155], [0.432, 0.506, 7.485], [6.58, 5.996, 5.869], [1.726, 0.815, 5.207], [2.086, 7.569, 10.602], [4.114, 5.325, 6.803], [0.811, 6.047, 8.496], [7.326, 1.817, 5.531], [8.13, 7.608, 11.256], [4.761, 9.258, 12.037], [4.373, 0.285, 11.504], [4.991, 7.827, 11.258], [1.43, 6.865, 7.244], [6.846, 1.952, 11.64], [1.761, 5.754, 6.093], [9.473, 4.81, 10.923], [0.274, 4.285, 10.064], [8.563, 4.352, 5.26], [2.785, 5.125, 10.115], [5.712, 1.647, 7.644], [4.45, 8.122, 9.754], [5.797, 2.002, 6.074], [8.798, 8.946, 11.889], [2.737, 7.598, 7.874], [9.898, 2.016, 5.565], [8.446, 3.377, 22.82], [9.92, 10.376, 24.204], [4.869, 8.917, 20.019], [9.921, 3.376, 24.204], [2.082, 8.626, 23.101], [7.162, 8.609, 20.954], [0.715, 5.124, 24.572], [3.195, 6.876, 22.816], [9.659, 5.05, 20.93], [5.916, 6.878, 22.622], [8.774, 1.627, 24.633], [3.523, 5.126, 24.63], [8.444, 6.879, 22.82], [9.53, 6.551, 18.918], [5.825, 3.144, 20.501], [2.422, 7.39, 16.071], [0.715, 8.627, 24.575], [6.847, 6.633, 18.891], [5.915, 10.376, 22.623], [6.156, 10.422, 20.483], [4.108, 3.675, 19.607], [2.94, 5.25, 18.839], [0.669, 3.375, 22.616], [5.964, 1.626, 24.579], [3.198, 3.376, 22.816], [8.775, 8.628, 24.633], [4.669, 3.375, 24.206], [7.134, 1.625, 21.081], [7.333, 1.628, 23.108], [3.522, 1.627, 24.63], [9.92, 8.696, 20.456], [5.284, 10.401, 15.202], [7.334, 5.127, 23.106], [7.311, 10.658, 18.851], [5.815, 7.064, 20.542], [3.083, 8.466, 19.243], [0.666, 10.375, 22.617], [1.878, 8.592, 21.001], [0.667, 6.877, 22.618], [8.776, 5.129, 24.632], [0.608, 10.328, 20.411], [7.331, 8.628, 23.11], [2.084, 5.125, 23.101], [4.724, 1.329, 20.179], [8.289, 5.039, 19.38], [3.042, 1.849, 19.115], [6.799, 5.099, 20.927], [4.666, 10.376, 24.207], [4.018, 6.568, 19.958], [4.391, 1.614, 17.443], [1.784, 5.112, 20.841], [0.346, 6.856, 20.488], [2.083, 1.627, 23.1], [9.92, 6.877, 24.204], [2.314, 10.387, 19.189], [5.964, 5.126, 24.577], [9.672, 5.909, 16.005], [4.667, 6.875, 24.207], [5.919, 3.376, 22.622], [8.714, 1.69, 18.765], [3.696, 8.026, 17.42], [0.234, 0.408, 15.004], [3.522, 8.626, 24.628], [1.672, 6.962, 18.962], [0.715, 1.627, 24.572], [9.916, 1.591, 20.412], [2.214, 5.511, 16.86], [1.91, 1.799, 20.887], [0.47, 3.461, 20.494], [3.194, 10.377, 22.817], [8.443, 10.377, 22.82], [5.963, 8.626, 24.582], [3.74, 7.432, 14.675], [6.673, 7.725, 16.644], [0.751, 7.605, 14.574], [0.939, 3.896, 14.453], [1.736, 1.546, 17.061], [0.428, 3.802, 16.652], [6.285, 5.952, 16.922], [10.108, 10.401, 18.498], [3.783, 2.363, 14.656], [8.223, 7.413, 13.994], [8.459, 8.576, 18.534], [0.523, 10.778, 16.666], [9.292, 8.758, 16.298], [5.293, 4.005, 13.773], [4.9, 1.536, 15.749], [1.425, 9.202, 16.734], [5.979, 5.72, 15.101], [9.584, 7.424, 15.151], [1.741, 3.497, 18.77], [9.522, 1.73, 16.939], [4.81, 5.305, 17.627], [9.678, 3.623, 18.808], [6.26, 2.624, 15.428], [7.185, 3.178, 19.072], [1.704, 5.43, 12.428], [5.826, 8.19, 14.538]]}, "notes_on_the_results": {"known_limit": "Where our DFT code holds a lanthanide's 4f shell in the core, it uses pslibrary's PAW files with an added f projector. That projector was set by agreement with VASP, so a repeat in VASP isn't wholly independent. "}, "run_times": ["melt and quench of 2 cells with the learned potential PET-MAD, 64 runs (170 atoms): 4,188 to 8,327 s each on 4 vCPUs (AMD EPYC).", "r²SCAN relaxation in our DFT code, 128 runs (170 atoms): 178 to 1,289 s each on 16 vCPUs (AMD EPYC, Intel Xeon).", "HSE06 single point in our DFT code, 4 runs (170 atoms): 519 to 1,327 s each on 16 vCPUs (AMD EPYC, Intel Xeon)."]}